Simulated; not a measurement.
{"film": "amorphous In–Zn oxide (In:Zn = 1:3)", "defect": "one added H", "method": "Plane-wave PAW DFT in VASP 6.6.1, with the potentials In_d, Ga_d_GW, Zn, O and H, at 450 eV, in a periodic amorphous cell of about 72 metal atoms, made self-consistent at the one k-point (¼, ¼, ¼). Each run begins with a rough one in PBEsol, which in a charged cell gives a BRMIX warning, as it starts from neutral atoms. Every run is a single point at a structure that r²SCAN relaxed in our DFT code, in a cell that a learned potential had quenched. A defect's structure is a minimum from a search about one site. It needn't be the lowest there, nor its charge the stable one. The cell has one defect for about 100 O, and a uniform background cancels any charge. Its O are matched to the perfect film's by the least movement, which also names any vacant site, and a distance from the defect is from the nearest of that site and its H. r²SCAN and LAK are meta-GGAs, and HSE06 is a screened hybrid. A hyperfine coupling, as ESR or ENDOR sees it, is between the cell's one unpaired electron and a nucleus, with the atoms at rest, scalar relativity and no spin–orbit coupling. It has an isotropic (Fermi contact) part and a dipolar one, and its principal values include both. The core's polarisation is included for O, and left out for the metals. The nuclear g-factors are 5.586 for ¹H, −0.758 for ¹⁷O, 1.231 for ¹¹⁵In, 1.344 for ⁶⁹Ga and 0.350 for ⁶⁷Zn, from PySCF's table. An atom's spin is that within its own sphere, so the atoms' spins add up to less than one, and H's small sphere holds only about 37% of a neutral H atom's. The spread is the share of the atoms over which the spin lies, by the participation ratio of their spins' sizes. The pattern's standard deviation is that in field of all the ESR lines together, resolved splittings included, from the couplings of all the cell's In, Ga and H, taken as those isotopes, over all directions, at a g of 2 and in a much greater field. It isn't one line's width, and where one nucleus gives most of it, ESR may see separate lines. In, Ga and Zn count as bonded to O within 2.65, 2.35 and 2.5 Å, and to H within 2.45, 2.2 and 2.25, and H to O within 1.3. Sites with no such form, which can be most of them, give no value. Two sites that lead to one form count once, and a quantity is over those that have it in all its methods.", "film's_making": "The film is modelled by 7 cubic, periodic and stoichiometric cells of 153 atoms, with no surface and no hydrogen of their own. A learned potential cooled each from a melt, at 30 K/ps from 1,900 to 700 K, at no pressure. Most compositions were cooled more slowly, but those like this one then tend to crystallise. 3 more of this film's cells were dropped for beginning to crystallise. r²SCAN relaxed the cells to zero pressure, though a cube keeps a shear stress of about 1 GPa, and aged them: it put a vacancy (neutral, and +2) or a proton at each O, or a hydride beside each metal atom, relaxed, undid that and relaxed again, and kept any form that was over 0.04 eV lower with no O–O or metal–metal bond. A wider search can still find lower ones. A sputtered or ALD film isn't made so, and its structure may differ.", "known_errors": "Such a form is almost never the stable one, and many sites have none. Of about 2,100, 99% lay over the mean of the two neighbouring charges in HSE06, and a neutral H atom by 1.7 to 3.2 eV. In eight small radicals in r²SCAN, each element's largest principal values were on average within 3% of those of PySCF with all electrons. In another, whose spin lies in a p orbital of O, r²SCAN's isotropic part there was 50% too large, and HSE06's 4%. At a Zn with spin in its d shell, the core's term that is left out can exceed the isotropic coupling. In six defects' cells in r²SCAN, four k-points moved the largest isotropic coupling by at most 3%, though in three the gap closed, so a larger cell, which wasn't tried, might not hold the electron so. LAK's and HSE06's values are at r²SCAN's structure, and would differ at their own. No second code has repeated a film.", "lab_check": "Against the largest principal values at ten nuclei, of interstitial Zn in ZnSe, H in CaF₂, muonium in MgO and the radicals ZnH, GaO and InO, HSE06's median miss was 5%, with eight within 30%, which passes our bars of 15% and three quarters. r²SCAN's was 5%, and LAK's 6%. But the only Ga and In among them, in GaO and InO, were 46 and 68% too small in HSE06, 30 and 44% in r²SCAN, and 10 and 12% in LAK. We found no measured coupling of a vacancy, or in a film.", "summary_of": "Hyperfine couplings", "density_g/cm³": 6.03, "cells": 7, "the standard deviation of the whole ESR pattern at charge 0 (with a neutral H atom or a hole on O), in mT": {"values": 11, "how_many_of_those_are_of_a_form_that": {"relaxes to another structure in HSE06, and ionises": 8, "relaxes to another structure in HSE06": 2}, "mean": {"r²SCAN": 15.1, "LAK": 14.9, "HSE06": 17.2}, "standard_deviation": {"r²SCAN": 3.2, "LAK": 3.1, "HSE06": 3.3}, "least": {"r²SCAN": 9.0, "LAK": 9.6, "HSE06": 11.1}, "most": {"r²SCAN": 20.0, "LAK": 20.2, "HSE06": 23.1}}, "¹H's isotropic coupling at an H that isn't a hydroxyl's at charge 0 (with a neutral H atom or a hole on O), in MHz": {"values": 11, "how_many_of_those_are_of_a_form_that": {"relaxes to another structure in HSE06, and ionises": 8, "relaxes to another structure in HSE06": 2}, "mean": {"r²SCAN": 745, "LAK": 735, "HSE06": 857}, "standard_deviation": {"r²SCAN": 186, "LAK": 190, "HSE06": 170}, "least": {"r²SCAN": 311, "LAK": 295, "HSE06": 427}, "most": {"r²SCAN": 1071, "LAK": 1071, "HSE06": 1116}}, "⁶⁷Zn's isotropic coupling at the metal with the most spin at charge 0 (with a neutral H atom or a hole on O), in MHz": {"values": 11, "how_many_of_those_are_of_a_form_that": {"relaxes to another structure in HSE06, and ionises": 8, "relaxes to another structure in HSE06": 2}, "mean": {"HSE06": -36}, "standard_deviation": {"r²SCAN": 27, "LAK": 26}, "least": {"r²SCAN": -64, "LAK": -60, "HSE06": -91}}}